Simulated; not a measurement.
{"formula": "YMo2SbO9", "space_group": "C2/c", "property": "point defect", "of": {"defect": "interstitial H"}, "method": {"name": "HSE06 supercell at one k-point, with the atoms held where r²SCAN left them after a search in PBEsol, and corrected for its size", "program": "VASP 6.6.1, with our DFT code for the band gap and the permittivities, and pydefect 0.10.1 for the correction"}, "notes": ["Charges from +1 to −1 were calculated, in a supercell of 52 atoms whose images lie 9.6 Å apart. There, at one mean-value k-point, away from Γ, VASP relaxed twelve defect structures with PBEsol, and then, with r²SCAN, the best at each charge that the defect held. A relaxation stops, often at its first step in the second functional, once it is predicted to gain under 4 meV more in the first or 8 meV in the second, and that gain is counted. One that runs out of steps may have up to 50 meV left. The size correction (after Kumagai and Oba) uses a static permittivity of 9.2 to 13.6 by axis.", "VASP then ran HSE06 on three of the defect's structures and on the perfect cell, with the atoms held. Those are the states that were stable in r²SCAN or might become so, and the hybrid hasn't tested any other charge. The valence-band top is the perfect cell's highest level, moved by r²SCAN's step from its k-point to the true top, and the gap of 4.2 eV is HSE06's by our DFT code. These values leave out spin–orbit coupling, which hardly changes the ground state's gap.", "Only its likeliest places were calculated, so a lower one may have been missed. Only the nearest neighbours are listed, so longer bonds may be left out.", "In such a compound of Mo, HSE06's gap may be too wide as well as too narrow, and the levels' depths err with it.", "The remaining notes are on the crystal's structure and ground state.", "In a wide-gap oxide of Ti, V, Nb, Ta, Mo or W, the gap in r²SCAN is typically 0 to 15% below the measured edge of absorption, by our tests."], "caution": "Some of these results are doubtful; see the notes after them.", "structure": {"cell": {"a": 12.914, "b": 14.119, "c": 10.712, "beta": 123.86}, "sites": [["Y", "4e", 0, 0.1258, 0.25], ["Y", "4e", 0, 0.6714, 0.25], ["Mo", "8f", 0.1533, 0.1067, 0.0267], ["Mo", "8f", 0.2464, 0.1879, 0.6957], ["Sb", "8f", 0.135, 0.4822, 0.5343], ["O", "8f", 0.0182, 0.4416, 0.6011], ["O", "8f", 0.0806, 0.0147, 0.899], ["O", "8f", 0.0831, 0.2141, 0.9341], ["O", "8f", 0.1176, 0.263, 0.2729], ["O", "8f", 0.1343, 0.0883, 0.176], ["O", "8f", 0.1402, 0.1648, 0.5046], ["O", "8f", 0.1791, 0.269, 0.7549], ["O", "8f", 0.1876, 0.4085, 0.9231], ["O", "8f", 0.2133, 0.4232, 0.2013]], "relaxed_in": "r²SCAN", "starting_structure": "a calculated one from the Materials Project"}, "values": {"host_band_gap_eV": 4.23, "stable_charges": [1, 0, -1], "transition_levels": [{"charges": "+1/0", "above_valence_band_eV": 2.73, "below_conduction_band_eV": 1.5}, {"charges": "0/-1", "above_valence_band_eV": 3.52, "below_conduction_band_eV": 0.7}]}, "ground_state": {"method": "r²SCAN", "program": "our DFT code", "energy_above_hull_meV_per_atom": 0, "magnetic_order": "none"}, "notes_on_the_results": {"notes": ["As the Fermi level rises through the gap, the defect's charge goes from +1 to 0, then −1. (+1/0) lies 2.73 eV above the valence-band top and 1.50 eV below the conduction-band bottom. (0/−1) lies 3.52 eV above the valence-band top and 0.70 eV below the conduction-band bottom.", "Counting from the valence-band top, the study from r²SCAN's energies, in the same gap, has (+1/0) at 2.81 eV; (0/−1) at 3.20 eV.", "At a charge of +1, it has 1 O at 1.00 Å. At a charge of 0, with one unpaired electron and 81% of the atoms' spin on one Mo, it has 1 O at 0.99 Å. At a charge of −1, it has 1 Sb at 1.79 Å.", "At a charge of −1, HSE06 leaves a force of 0.8 eV/Å, net of any in the perfect cell, on an atom, so that state might gain up to some tenths of an eV by relaxing."], "on_the_method": {"known_error": "This sort of defect wasn't checked systematically, but donors' levels deeper than 0.1 eV were 0.3 eV from measured ones on average, and anion vacancies' 0.5 eV."}}, "run_times": {"this_property": ["Our DFT code, r²SCAN single point (52 atoms, 18 k-points): 14 s on 16 vCPUs (AMD EPYC).", "Our DFT code, HSE06 single point with band energies (52 atoms, 8 k-points, bands at 2 k-points): 4.5 min on 32 vCPUs (AMD EPYC).", "Our DFT code, r²SCAN single point with band energies (52 atoms, 3×3×3 k-mesh, bands at 4 k-points): 19 s on 16 vCPUs (AMD EPYC).", "Our DFT code, r²SCAN DFPT Γ-point phonons, permittivity and Born charges with their ground state (52 atoms, 18 k-points, further k-points of its own for the field's response): 5.3 min on 16 vCPUs (AMD EPYC).", "pydefect, finite-size charge corrections, 14 runs: 2 s each on 4 vCPUs (Intel Xeon), summing to 28 s.", "Its runs, timed or not, include those on the perfect crystal, and the semilocal search for the defect's structures."]}}